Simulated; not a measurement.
{"formula": "In8Ga2Bi", "space_group": "C2/m", "property": "Bader charges", "method": {"name": "r²SCAN, with Bader's analysis of the density", "program": "our DFT code", "known_error": "In our tests on over 100 crystals, our DFT code's and VASP's mean charges of an element differed by 0.01 e in the median, and by about 0.3 e at most, in perchlorates, where our DFT code's match a calculation with all the electrons."}, "notes": ["Sites are numbered by element in the order of the structure's list, and are given only where an element's atoms differ by 0.05 e or more.", "A Bader charge is not an oxidation state: in a salt it's usually smaller, and in an alloy it also counts how the atoms share the space.", "Our own script averages the atoms' charges, and gives any maximum of the density on a bond between two like atoms of a non-metal or metalloid to those atoms.", "Electrons between the atoms, as in an electride, count as an atom's unless the density has a maximum there.", "The values leave out spin–orbit coupling."], "structure": {"cell": {"a": 16.035, "b": 6.297, "c": 5.759, "beta": 102.18}, "sites": [["In", "4i", 0.2091, 0, 0.0505], ["In", "4i", 0.4011, 0, 0.9677], ["In", "8j", 0.0964, 0.251, 0.5449], ["Ga", "4i", 0.2524, 0, 0.5626], ["Bi", "2a", 0, 0, 0]], "relaxed_in": "r²SCAN", "starting_structure": "a calculated one from the Alexandria database"}, "values": {"mean_charges_e": {"In": 0.08, "Ga": -0.19, "Bi": -0.24}, "charges_of_unlike_sites_e": {"In1": 0.11, "In2": 0.02, "In3": 0.09}, "mean_basin_volumes_Å3": {"In": 26.0, "Ga": 21.5, "Bi": 33.6}}, "ground_state": {"method": "r²SCAN", "program": "our DFT code", "energy_above_hull_meV_per_atom": 91, "magnetic_order": "none"}, "run_times": {"this_property": ["Our DFT code, r²SCAN single point with Bader charges (11 atoms, 336 k-points): 18 s on 16 vCPUs (AMD EPYC)."]}}